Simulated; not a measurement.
{"formula": "Ba2InSbTe5", "space_group": "Pnma", "property": "band gap under pressure", "method": {"name": "r²SCAN+rVV10, from cells of slightly less and more volume with the shape and atoms relaxed, at 0 K", "program": "dft", "known_error": "In our tests of r²SCAN on nine mostly stiff crystals without moments, the gap's dE/d ln V was on average 1.0 eV from the measured one and its dE/dP 7 meV per GPa, though a soft crystal's error per GPa can be many times that."}, "notes": ["The slopes leave out spin–orbit coupling, which can change them.", "The remaining notes are on the crystal's structure and ground state.", "Without spin–orbit coupling, a narrow gap in r²SCAN+rVV10 of a compound of Sb, Te, Hg or Tl can be too wide as well as too narrow."], "caution": "Some of these results are doubtful; see the notes after them.", "structure": {"cell": {"a": 13.925, "b": 4.596, "c": 20.345}, "sites": [["Ba", "4c", 0.0509, 0.25, 0.1337], ["Ba", "4c", 0.4268, 0.25, 0.1251], ["In", "4c", 0.3228, 0.25, 0.8178], ["Sb", "4c", 0.2683, 0.25, 0.4655], ["Te", "4c", 0.092, 0.25, 0.9628], ["Te", "4c", 0.2595, 0.25, 0.6055], ["Te", "4c", 0.2904, 0.25, 0.2936], ["Te", "4c", 0.3965, 0.25, 0.9487], ["Te", "4c", 0.4992, 0.25, 0.7554]], "relaxed_in": "r²SCAN+rVV10", "starting_structure": "a measured one from the Crystallography Open Database"}, "values": {"gap_slope_with_pressure_meV_per_GPa": -5.1, "gap_slope_with_log_volume_eV": 0.17, "least_direct_gap_slope_with_log_volume_eV": 0.01, "hydrostatic_bulk_modulus_GPa": 32.5}, "ground_state": {"method": "r²SCAN+rVV10", "program": "dft", "energy_above_hull_meV_per_atom": 0, "band_gap_eV": 0.94, "band_gap_with_spin_orbit_eV": 0.9, "magnetic_order": "none"}, "notes_on_the_results": {"notes": ["With 2% less and more volume (steps of 0.02 in ln V), and the shape and atoms relaxed, the pressure changes by +0.68 and −0.62 GPa, which is a bulk modulus of 32.5 GPa. Each 1% of volume changes a by 0.37%, b by 0.19% and c by 0.44%.", "The r²SCAN+rVV10 gap changes by −3 meV when squeezed and by +4 meV when stretched, so dE/d ln V is 0.17 eV and dE/dP is −5.1 meV per GPa.", "The least direct gap changes by +1 meV when squeezed and by +1 meV when stretched, so its dE/d ln V is 0.01 eV and its dE/dP is −0.2 meV per GPa. The two sides differ, so that slope is rough.", "A slope of under 1 eV in the volume is within the method's error, so even its sign is unsure."]}, "run_times": {"this_property": ["r²SCAN+rVV10 relaxation in a fixed cell, 6 runs (36 atoms, 32 k-points): from 48 s (3 steps) to 1.9 min (6 steps) on 16 vCPUs (AMD EPYC), summing to 8.4 min.", "r²SCAN+rVV10 single point with band energies, 3 runs (36 atoms, 20 k-points, bands at 26 k-points): 43 to 49 s each on 16 vCPUs (AMD EPYC), summing to 2.3 min.", "Together these used 2.8 vCPU-hours."]}}